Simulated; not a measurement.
{"formula": "Ba8Au2Sb", "space_group": "Cm", "property": "Mössbauer parameters", "of": {"nucleus": "121Sb"}, "method": {"name": "r²SCAN", "program": "dft", "known_error": "In our tests its isomer shifts missed 16 measured ones by 0.5 mm/s on average, and its quadrupole couplings missed 83 measured ones of various elements, three of them Sb's, by 10% in the median."}, "notes": ["The parameters are for atoms at rest. Velocities are for the γ ray of 37.13 keV. The coupling is eQVzz, for the ground level's tabulated quadrupole moment Q of −543 mb (Stone, IAEA, INDC(NDS)-0833, 2021).", "The hyperfine field rests on the calculated magnetic order, leaves out its orbital and dipolar parts, and isn't given as a value. At Sb in Pd₂MnSb it was 15% too large (Phys. Rev. C 13, OSTI 7362589).", "The isomer shift is against InSb, from the density at the nucleus by a straight line that is fitted to the measured shifts of 16 sites. In our tests that line put InSb itself at +0.47 mm/s, and not at zero. How well it ranks similar crystals hasn't been tested.", "Spin–orbit coupling is left out, which can move the gradients at and beside Au and Sb. In our tests it moved some heavy elements' by next to nothing, and Bi's in Bi₂Se₃ by over half.", "The gradients are those of the magnetic state, whose order, uneven filling of the orbitals or slight distortion can give a site a gradient or an asymmetry that the structure's symmetry forbids.", "The remaining notes are on the crystal's structure and ground state.", "r²SCAN can give a metal moments that are too large, or that the real one lacks, and can choose the wrong order."], "caution": "The crystal's structure or ground state is in some doubt; see the notes after the results.", "values": {"sites": {"Sb": {"isomer_shift_mm_per_s": 1.05, "quadrupole_coupling_mm_per_s": -2.27, "Vzz_1e21_V_per_m2": 5.19, "asymmetry": 0.04, "Vzz_axis": "at 66° to its shortest bond (to Ba)", "contact_hyperfine_field_T": null}}}, "structure": {"cell": {"a": 10.04, "b": 14.279, "c": 7.894, "beta": 107.76}, "sites": [["Ba", "2a", 0, 0, 0], ["Ba", "2a", 0.2778, 0, 0.5835], ["Ba", "4b", 0.1255, 0.2985, 0.7473], ["Ba", "4b", 0.3342, 0.3655, 0.3795], ["Ba", "4b", 0.4193, 0.1446, 0.1463], ["Au", "4b", 0.1354, 0.1807, 0.3079], ["Sb", "2a", 0.6455, 0, 0.0014]], "relaxed_in": "r²SCAN", "starting_structure": "a calculated one from the Alexandria database"}, "ground_state": {"method": "r²SCAN", "program": "dft", "energy_above_hull_meV_per_atom": 94, "magnetic_order": "ferromagnetic", "kind_of_order_is_decided_in_this_method": false}, "notes_on_the_results": {"notes": ["At Sb the calculation gives a contact hyperfine field of +5.7 T, counted as positive along the crystal's net spin moment.", "The remaining notes are on the crystal's structure and ground state.", "The magnetic order is undecided, since the lowest states are too close to rank with confidence."]}, "run_times": {"this_property": ["r²SCAN single point with electric field gradients (11 atoms, 384 k-points, spin-polarised): 24 min on 32 vCPUs (Intel Xeon).", "r²SCAN single point with electric field gradients (11 atoms, 200 k-points, spin-polarised): 14 min on 16 vCPUs (Intel Xeon).", "r²SCAN single point (11 atoms, 200 k-points, spin-polarised): 13 min on 16 vCPUs (Intel Xeon).", "Together these used 20 vCPU-hours."]}}